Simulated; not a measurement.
{"guest": "Ta", "face": "ε-TaN(10-11)", "about": "Ta in place of N, from the face inwards. That bears on whether it gathers at the face of a growing film of TaN, or is buried in it. The face was cut from the crystal with a = 5.21, c = 2.91 Å, with N outermost.", "method": "Plane-wave PAW DFT in VASP 6.6.1, with its usual datasets at 450 eV. rev-vdW-DF2 made the structures, from the proposals of the learned potential PET-MAD. RPBE, BEEF-vdW and r²SCAN+rVV10 are single points on those, with all lengths scaled to each one's own lattice. The face is an ideal one, in a small cell with no other defect, and energies are electronic unless they say otherwise. The slab is Ta45N45, 11.6 Å thick with its lowest 33 atoms held, in a cell of 0.84 nm² by 25.2 Å. Its k-mesh is 2×2 shifted for structures and 4×4 shifted for energies, which are extrapolated from a Gaussian smearing of 0.2 eV, and have a dipole correction. The slab's runs have no spin, and each state was tested for a magnet from one start in rev-vdW-DF2. Against rev-vdW-DF2's, lengths are +0.8% in RPBE, +0.4% in BEEF-vdW, -0.2% in r²SCAN+rVV10. The guest is counted from solid Ta, and the atom that it replaces from NH3 less 3/2 H2, in the gas, which needn't be in equilibrium with this compound.", "search": "One N atom was replaced in each of 4 of its planes. At each site, PET-MAD relaxed 32 starts up to 1.5 Å off the site, and DFT the lowest one or two that stayed within 2.4 Å of it and left the other atoms on theirs. Any structure in which whole planes of the film had slid was set aside, even if lower, since these values are for the unfaulted film. The guest may be lower between the atoms, on top of the face, or where a neighbour has filled the site, none of which is sought here, and nor is any barrier.", "known_errors": ["Our check against measurements, mostly quoted ones, had only lone atoms in pure metals, with no halogen and only two on a lattice site. It added the interstitials' zero-point energies. For the deepest H's energy against the enthalpy of solution in the bulk, in 14 cases (H), rev-vdW-DF2 was off by a mean 0.11 eV (24% of their mean size), and by 21% in the changes between them, which met our mark. The first figure is 42% in RPBE, 52% in BEEF-vdW and 23% in r²SCAN+rVV10. For the face's state against the deepest, beside the enthalpy of segregation, in 15 cases (C, S, Si and H), rev-vdW-DF2 was off by a mean 0.29 eV (23% of their mean size), and by 56% in the changes between them, which missed our mark. The first figure is 25% in RPBE, 25% in BEEF-vdW and 30% in r²SCAN+rVV10. Those on a lattice site were off by 0.70 eV (50%) and 0.75 eV (79%), against measurements that we had marked beforehand as weak.", "In random samples, the differences between a case's states and tops moved by a mean 0.01 eV (1% of their mean size) and at most 0.10 eV, in 174 cases, with two more k-points each way in rev-vdW-DF2. Lone atoms' formation energies then moved by a mean 0.01 eV (1% of their mean size) and at most 0.14 eV, in 171 cases. The Bader charges' grid wasn't tested.", "Our DFT code, a second code with its own datasets, differed on the energies between states and tops by a mean 0.02 eV (1% of their mean size) and at most 0.14 eV, in 122 cases, and in r²SCAN+rVV10 by a mean 0.02 eV (1% of their mean size) and at most 0.15 eV, in 122 cases. It didn't repeat the formation energies.", "On lattice sites, a larger slab moved those differences in rev-vdW-DF2 by a mean 0.11 eV (13% of their mean size) and at most 0.53 eV, in 18 cases, and the formation energies by a mean 0.09 eV (5% of their mean size) and at most 0.59 eV, in 20 cases.", "Between the atoms, a larger slab moved those differences in rev-vdW-DF2 by a mean 0.08 eV (4% of their mean size) and at most 0.37 eV, in 9 cases, and the formation energies by a mean 0.05 eV (4% of their mean size) and at most 0.20 eV, in 9 cases.", "With three times the starts, on the same potential, 1 of 119 states and 1 of 15 tops were new or over 0.05 eV lower."], "sites": [{"site_under_the_outermost_atoms_Å": 0.0, "the_guest_lies": "beside or over the vacancy, rather than in it", "formation_energy_eV": {"rev-vdW-DF2": 3.96, "RPBE": 3.53, "BEEF-vdW": 3.86, "r²SCAN+rVV10": 4.1, "range": "0.57 eV, 15% of their mean size", "signs": "agree"}, "energy_over_that_at_4.8_Å_eV": {"rev-vdW-DF2": -6.23, "RPBE": -5.9, "BEEF-vdW": -6.08, "r²SCAN+rVV10": -6.58, "range": "0.68 eV, 11% of their mean size", "signs": "agree"}, "in_rev-vdW-DF2": {"move_off_the_site_Å": 1.34, "height_over_the_clean_face's_outermost_atoms_Å": 0.77, "nearest_neighbours_Å": {"N": [2.14], "Ta": [2.6, 2.65, 3.07, 3.29]}, "bader_charge_e": 0.11, "largest_move_of_a_film_atom_Å": 0.19, "it_and_its_neighbours_Å": "Ta 0.00 0.00 0.77; N -0.59 1.42 -0.73; Ta -1.42 -0.49 -1.36; Ta 2.02 -0.40 -0.91; Ta 0.11 -2.77 -0.55; Ta 1.07 2.84 -0.49"}}, {"site_under_the_outermost_atoms_Å": 0.8, "the_guest_lies": "beside or over the vacancy, rather than in it", "formation_energy_eV": {"rev-vdW-DF2": 3.13, "RPBE": 2.55, "BEEF-vdW": 2.94, "r²SCAN+rVV10": 3.2, "range": "0.65 eV, 22% of their mean size", "signs": "agree"}, "energy_over_that_at_4.8_Å_eV": {"rev-vdW-DF2": -7.06, "RPBE": -6.87, "BEEF-vdW": -6.99, "r²SCAN+rVV10": -7.47, "range": "0.60 eV, 8% of their mean size", "signs": "agree"}, "in_rev-vdW-DF2": {"move_off_the_site_Å": 1.52, "height_over_the_clean_face's_outermost_atoms_Å": 0.58, "nearest_neighbours_Å": {"N": [2.07], "Ta": [2.66, 2.71, 2.8, 3.04]}, "bader_charge_e": 0.19, "largest_move_of_a_film_atom_Å": 0.23, "it_and_its_neighbours_Å": "Ta 0.00 0.00 0.58; N 0.57 -1.93 0.12; Ta -0.99 -1.57 -1.33; Ta 1.58 1.90 -0.52; Ta -1.90 1.44 -0.88; Ta 2.30 -1.33 -0.89"}}, {"site_under_the_outermost_atoms_Å": 2.4, "the_guest_lies": "beside or over the vacancy, rather than in it", "formation_energy_eV": {"rev-vdW-DF2": 8.06, "RPBE": 7.18, "BEEF-vdW": 7.69, "r²SCAN+rVV10": 8.51, "range": "1.33 eV, 17% of their mean size", "signs": "agree"}, "energy_over_that_at_4.8_Å_eV": {"rev-vdW-DF2": -2.13, "RPBE": -2.25, "BEEF-vdW": -2.24, "r²SCAN+rVV10": -2.16, "range": "0.12 eV, 5% of their mean size", "signs": "agree"}, "in_rev-vdW-DF2": {"move_off_the_site_Å": 1.35, "height_over_the_clean_face's_outermost_atoms_Å": -1.11, "nearest_neighbours_Å": {"N": [2.14, 2.25, 2.32], "Ta": [2.43, 2.57, 2.81, 2.84, 2.88, 3.01, 3.27]}, "bader_charge_e": 0.65, "largest_move_of_a_film_atom_Å": 1.18, "it_and_its_neighbours_Å": "Ta 0.00 0.00 -1.11; N 1.52 0.60 0.27; N -2.11 0.46 -1.74; N -0.48 -2.25 -0.80; Ta 1.71 -1.39 -0.09; Ta -0.39 2.54 -1.18; Ta -2.38 -1.48 -0.89; Ta -1.16 0.23 -3.70; Ta 0.28 -2.31 -2.81; Ta 2.08 0.37 -3.25; Ta 2.92 1.45 -0.87"}}, {"site_under_the_outermost_atoms_Å": 4.8, "the_guest_lies": "beside or over the vacancy, rather than in it", "formation_energy_eV": {"rev-vdW-DF2": 10.2, "RPBE": 9.42, "BEEF-vdW": 9.93, "r²SCAN+rVV10": 10.68, "range": "1.26 eV, 13% of their mean size", "signs": "agree"}, "in_rev-vdW-DF2": {"move_off_the_site_Å": 0.94, "height_over_the_clean_face's_outermost_atoms_Å": -4.36, "nearest_neighbours_Å": {"N": [2.27, 2.33], "Ta": [2.32, 2.39, 2.63, 2.68, 2.78, 3.0, 3.06]}, "bader_charge_e": 0.06, "largest_move_of_a_film_atom_Å": 0.72, "it_and_its_neighbours_Å": "Ta 0.00 0.00 -4.36; N 0.75 -2.13 -4.19; Ta 1.22 0.78 -6.18; N -0.01 1.13 -2.32; Ta -0.32 -1.21 -2.33; Ta -1.76 1.80 -3.59; Ta -1.12 -2.26 -5.26; Ta 1.71 1.89 -3.26; Ta -2.40 0.39 -6.12; Ta 2.68 -1.29 -3.62"}}], "doubts": ["Some of these results are doubtful; see the notes after them."], "notes_on_the_results": {"doubts": ["The state at 2.4 Å isn't the lowest that was found. A structure with one of the film's atoms moved by over 1.5 Å lies 4.61 eV lower, in rev-vdW-DF2 on the structures' mesh, and such structures weren't sought for themselves.", "The state at 4.8 Å isn't the lowest that was found. A structure with one of the film's atoms moved by over 1.5 Å lies 3.92 eV lower, in rev-vdW-DF2 on the structures' mesh, and such structures weren't sought for themselves."]}, "run_times": ["rev-vdW-DF2 single points on a crystal at several volumes in VASP, 2 runs (1 to 6 atoms): 398 to 472 s each on 16 vCPUs (AMD EPYC).", "RPBE single points on a crystal at several volumes in VASP, 2 runs (1 to 6 atoms): 25 to 100 s each on 16 vCPUs (AMD EPYC).", "BEEF-vdW single points on a crystal at several volumes in VASP, 2 runs (1 to 6 atoms): 386 to 478 s each on 16 vCPUs (AMD EPYC).", "r²SCAN+rVV10 single points on a crystal at several volumes in VASP, 2 runs (1 to 6 atoms): 97 to 345 s each on 16 vCPUs (AMD EPYC, Intel Xeon).", "a search with the learned potential PET-MAD, 5 runs (90 atoms): 68 to 104 s each on 16 vCPUs (AMD EPYC, Intel Xeon).", "rev-vdW-DF2 relaxation of a slab in VASP, with the learned potential PET-MAD choosing the steps, 9 runs (90 atoms): 694 to 4,678 s each on 16 vCPUs (AMD EPYC, Intel Xeon).", "rev-vdW-DF2 single point on a slab in VASP, with Bader's charges by critic2, 10 runs (90 atoms): 849 to 2,965 s each on 16 vCPUs (AMD EPYC, Intel Xeon).", "RPBE, BEEF-vdW and r²SCAN+rVV10 single points on a slab in VASP, 5 runs (90 atoms): 3,361 to 4,921 s each on 16 vCPUs (AMD EPYC, Intel Xeon).", "rev-vdW-DF2 test for spin in VASP, 5 runs (90 atoms): 1,275 to 1,781 s each on 16 vCPUs (AMD EPYC, Intel Xeon).", "rev-vdW-DF2 relaxation of a molecule, and its single points in four functionals, in VASP, 2 runs (2 to 4 atoms): 132 to 197 s each on 16 vCPUs (AMD EPYC, Intel Xeon)."]}